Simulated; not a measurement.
{"formula": "ScRuGe2", "space_group": "Pbam", "property": "surface energy and work function", "of": {"face": "(1 1 0)", "termination": "2 Ge, with 2 Sc at 0.30 Å and ScRu2Ge4 at 0.48 Å beneath it as cut"}, "method": {"name": "r²SCAN on a slab", "program": "dft", "known_error": "In our r²SCAN tests, work functions were 0.2 eV too low on average and up to 0.7 (37 faces of 16 crystals), and five elements' mean surface energies within 21% of measurement; compounds' are untested."}, "notes": ["The surface stress is rough: in our test on one face of a metal, it went from 0.8 to 1.9 N/m with the mesh and the thickness.", "The slab is bare and stoichiometric. A learned potential (PET-OMat) chose its cut and starting positions, from which r²SCAN relaxed it. A reconstruction may have been missed, and no other thickness was tried."], "structure": {"cell": {"a": 9.319, "b": 10.372, "c": 8.102}, "sites": [["Sc", "4g", 0.1642, 0.1782, 0], ["Sc", "8i", 0.1779, 0.4496, 0.2443], ["Ru", "4e", 0, 0, 0.2466], ["Ru", "8i", 0.0862, 0.7368, 0.25], ["Ge", "4g", 0.0355, 0.6157, 0], ["Ge", "4g", 0.1328, 0.8963, 0], ["Ge", "4h", 0.0296, 0.6173, 0.5], ["Ge", "4h", 0.1264, 0.8998, 0.5], ["Ge", "8i", 0.1621, 0.1792, 0.3449]], "relaxed_in": "r²SCAN", "starting_structure": "a calculated one from the Materials Project", "slab": {"atoms": 96, "thickness_A": 13.9, "surface_cell": {"a": 8.1, "b": 13.94, "gamma": 90.0}}}, "values": {"surface_energy_J_per_m2": 1.3, "work_function_eV": 3.97, "tensile_surface_stress_averaged_over_directions_N_per_m": 2.3, "outer_atoms_move_out_from_slab_middle_A": {"Ge": {"least": -0.07, "greatest": 0.16}}}, "ground_state": {"method": "r²SCAN", "program": "dft", "energy_above_hull_meV_per_atom": 0, "magnetic_order": "none"}, "notes_on_the_results": {"notes": ["The cut breaks 21.2 Sc–Ge (2.87 to 3.04 Å), 10.6 Sc–Ru (3.10 to 3.14 Å), 7.1 Sc–Sc (3.44 to 3.48 Å), 3.5 Ge–Ge (2.49 to 2.50 Å) and 3.5 Ru–Ge (2.54 Å) bonds per nm², for the two new faces together."]}, "run_times": {"this_property": ["The learned potential PET-OMat, first guess at the structure, which DFT may not use (48 atoms): 8 s on 4 vCPUs (Intel Xeon).", "The learned potential PET-OMat, screening and relaxations of candidate slabs, 4 runs: from 68 s (at most 112 atoms, 1 face) to 5.0 min (at most 112 atoms, 7 faces) on 16 vCPUs, summing to 14 min.", "r²SCAN relaxation in a fixed cell, 3 runs (cell with vacuum): from 1.9 min (48 atoms, 20 k-points, 7 steps) to 3.6 min (96 atoms, 15 k-points, 7 steps) on 16 vCPUs (Intel Xeon), summing to 8.8 min.", "r²SCAN single point, 4 runs: from 57 s (48 atoms, 42 k-points, cell with vacuum) to 4.8 min (96 atoms, 28 k-points, cell with vacuum) on 16 vCPUs, summing to 11 min.", "r²SCAN single point, 2 runs: 1.9 min (48 atoms, 280 k-points) and 4.0 min (96 atoms, 42 k-points, cell with vacuum) on 16 vCPUs (AMD EPYC).", "r²SCAN single point (48 atoms, 294 k-points): 5 s on one H100 GPU.", "r²SCAN relaxation in a fixed cell (96 atoms, 20 k-points, cell with vacuum, 7 steps): 5.1 min on 16 vCPUs (AMD EPYC).", "Together these used 12 vCPU-hours and 5 s of an H100.", "These runs were for 4 cuts of its faces together."]}}